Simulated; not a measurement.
{"formula": "Ta6Nb3Pt", "space_group": "P2_1/m", "property": "Bader charges", "method": {"name": "r²SCAN, with Bader's analysis of the density", "program": "our DFT code", "known_error": "In our tests on over 100 crystals, our DFT code's and VASP's mean charges of an element differed by 0.01 e in the median, and by about 0.3 e at most, in perchlorates, where our DFT code's match a calculation with all the electrons."}, "notes": ["Sites are numbered by element in the order of the structure's list, and are given only where an element's atoms differ by 0.05 e or more.", "A Bader charge is not an oxidation state: in a salt it's usually smaller, and in an alloy it also counts how the atoms share the space.", "Our own script averages the atoms' charges, and gives any maximum of the density on a bond between two like atoms of a non-metal or metalloid to those atoms.", "Electrons between the atoms, as in an electride, count as an atom's unless the density has a maximum there.", "The values leave out spin–orbit coupling."], "values": {"mean_charges_e": {"Ta": 0.22, "Nb": 0.16, "Pt": -1.82}, "charges_of_unlike_sites_e": {"Ta1": 0.0, "Ta2": 0.49, "Ta3": 0.02, "Ta4": 0.18, "Ta5": 0.47, "Ta6": 0.17, "Nb1": 0.11, "Nb2": 0.21, "Nb3": 0.17}, "mean_basin_volumes_Å3": {"Ta": 17.4, "Nb": 16.7, "Pt": 22.2}}, "structure": {"cell": {"a": 7.986, "b": 4.694, "c": 9.858, "beta": 107.03}, "sites": [["Ta", "2e", 0.0432, 0.25, 0.3954], ["Ta", "2e", 0.2599, 0.25, 1.0003], ["Ta", "2e", 0.3456, 0.25, 0.3007], ["Ta", "2e", 0.4491, 0.25, 0.5962], ["Ta", "2e", 0.6415, 0.25, 0.1904], ["Ta", "2e", 0.8627, 0.25, 0.8028], ["Nb", "2e", 0.1592, 0.25, 0.703], ["Nb", "2e", 0.7468, 0.25, 0.4983], ["Nb", "2e", 0.9466, 0.25, 0.0974], ["Pt", "2e", 0.5618, 0.25, 0.8835]], "relaxed_in": "r²SCAN", "starting_structure": "a calculated one from the Alexandria database"}, "ground_state": {"method": "r²SCAN", "program": "our DFT code", "energy_above_hull_meV_per_atom": 40, "magnetic_order": "none"}, "run_times": {"this_property": ["Our DFT code, r²SCAN single point with Bader charges (20 atoms, 270 k-points): 44 s on 16 vCPUs (Intel Xeon)."]}}